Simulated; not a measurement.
{"formula": "SrCaCoO4", "space_group": "P-1", "property": "altermagnetism and spin splitting", "method": {"name": "r²SCAN+U (U = 2.3 eV on Co)", "program": "dft", "known_error": "Its classing of a given order agreed with a second analysis for all 137 antiferromagnets in our tests, so it is as sure as the calculated order and structure."}, "notes": ["These values belong to the calculated collinear order, which may well not be the real one, and another order would have others.", "In the calculated order, spins are opposed in all of the Co–Co pairs at 4.03 Å and in none at 4.36 Å. The real crystal's pattern can be another.", "The remaining notes are on the crystal's structure and ground state.", "In our tests on oxides, the gap in r²SCAN with a U missed measured ones by 0.5 eV on average, and was about as often too wide as too narrow.", "r²SCAN+U can choose the wrong magnetic order, or give one to a crystal that really has none."], "structure": {"cell": {"a": 5.62, "b": 5.678, "c": 6.803, "alpha": 91, "beta": 108.06, "gamma": 93.58}, "sites": [["Sr", "2i", 0.2287, 0.24, 0.4358], ["Ca", "2i", 0.3047, 0.228, 0.9599], ["Co", "2i", 0.244, 0.7473, 0.1842], ["O", "2i", 0.0456, 0.7659, 0.3431], ["O", "2i", 0.0586, 0.7653, 0.9241], ["O", "2i", 0.4549, 0.5137, 0.2317], ["O", "2i", 0.4764, 0.9944, 0.241]], "relaxed_in": "r²SCAN+U (U = 2.3 eV on Co)", "starting_structure": "a calculated one from the Alexandria database"}, "values": {"is_altermagnet": false, "largest_spin_moment_within_a_sphere_μB": 2.93}, "ground_state": {"method": "r²SCAN+U", "program": "dft", "energy_above_hull_meV_per_atom": 92, "magnetic_order": "antiferromagnetic"}, "notes_on_the_results": {"notes": ["It isn't an altermagnet, since a translation takes one spin's atoms to the other's, which makes the two spins' bands the same at every k-point. None of the orders that were searched is one.", "The remaining notes are on the crystal's structure and ground state.", "The crystal's relaxation began in space group P2_1/m with 14 atoms in the primitive cell, and didn't keep that symmetry."]}}